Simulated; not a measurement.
{"material": "amorphous InGaZnO₄", "defect": "O vacancy", "method": "These results are calculated by density functional theory, in the hybrid HSE06 unless a key names another functional. The film is modelled by 6 periodic cells, with no surface, which were chosen from 8 for a low energy and a wide gap. First the learned potential PET-MAD-S 1.6 quenched them from the melt at about 60 K/ps, with springs to keep hot anions from pairing. r²SCAN then aged each by keeping whichever of over 100 local disturbances lowered it, and r²SCAN+rVV10 relaxed it to zero stress. Plain r²SCAN then relaxed its atoms once more. Each site is a random O atom of a cell. The film only relaxes about the defect, and isn't melted or annealed with it. The search can move the defect by a bond or more, and to another place at each charge. Our plane-wave PAW DFT code relaxed each charge at fixed volume and spin, first in r²SCAN (500 eV) from distorted starts and from the neighbouring charges' structures, and then in HSE06 (450 eV) from the best of those, at the k-point (¼, ¼, ¼), with Γ too for the band edges. Spin–orbit coupling and zero-point motion are left out. Charged cells have Kumagai and Oba's correction, and vertical levels that of Gake et al., both in our own code, with the film's dielectric constants from perturbation theory in r²SCAN, at Γ in one to three of its cells.", "known_error": "In our tests, mostly on vacancies, H and main-group guests in oxides and nitrides, a site's thermodynamic level in HSE06 moved by 0.05 eV in VASP at the same structures (root mean square), by 0.2 in a cell four times as large, and by 0.2 with 60% more starts, which moved a mean of six sites by 0.1. Most hardly moved, and a few by 1 eV or more. Those starts moved HSE06's vertical levels by 0.4 eV, and formation energies in both HSE06 and r²SCAN by 0.2, apart from two sites in Si₃N₄. Where we compared them, HSE06's gaps of such cells lay from about 1.5 eV under measured ones (SiO₂ and AlN) to about 1 over (Nb₂O₅), so whether a level near an edge is in a real film's gap isn't settled.", "check_against_measurements": "In HSE06, eleven vertical levels in amorphous oxides were 0.9 eV from measured absorption, photoemission and detrapping energies (root mean square), which misses our bar of 0.6, though an absorption also has the attraction that these leave out. The error in a change was 1.2 eV, against 2.1 for predicting none. HSE06's thermodynamic levels in two silicate glasses failed against redox potentials in melts: under 80% of pairs were in order, and changes were worse than predicting none. A melt compensates each charge and these cells don't, and the errors follow the defect's charge, by about 1 eV for each unit.", "definitions": "A level is the Fermi level at which two relaxed charges are equal in energy, whatever barrier lies between them. A vertical level keeps the atoms of its first charge, and has no attraction between electron and hole. Each method's edges are its own highest filled and lowest empty levels of the same cell with nothing added. They can be tail states, and they and the film's own traps can lie on the miscoordinated atoms that a fast quench leaves. U is the level at which a charge gains an electron less that at which it loses one. It is given only at sites where every carrier is on or beside the defect, so its mean needn't be the difference of the mean levels. A carrier counts as spread if under about half of it lies in a sphere of 15 atoms' volume. So small a cell can't hold a shallow, hydrogen-like state. A state with no unpaired electron is spin-restricted. Each method has its own state of each charge, which is the lowest that it found, except that one with a spread carrier has to be 0.7 eV lower to count, and one with a carrier trapped elsewhere 0.5 eV. Charges that weren't tried can be lower, as the film itself can trap further carriers. A bond is any contact within 0.45 Å of the covalent radii's sum that no third atom bridges at over 80°. Formation energies have the Fermi level at the method's own valence edge, and exchange atoms with O₂ molecules. They leave out what the glass itself gained, where undoing the defect shows a gain. That as first relaxed is of the vacancy where it was made, with no search. An atom's spin or share is that in its Voronoi cell.", "charges_tried": ["+2", "+1", "0", "−1", "−2"], "site": "7 of 12", "place_angstrom": [9.84, 9.07, 9.24], "bonds_of_the_O_that_was_there_in_r2scan": "Ga at 1.81, Zn at 2.00, In at 2.09 Å", "the_host_cells_atoms_by_number_of_bonds_in_r2scan": {"Ga": {"4": 6, "5": 8, "6": 1}, "In": {"5": 6, "6": 9}, "O": {"2": 1, "3": 20, "4": 38, "5": 1}, "Zn": {"4": 11, "5": 3, "6": 1}}, "structure_before_relaxing_made_from_the_r2scan_host": {"lattice_angstrom": [[10.942, -0.154, -0.306], [-0.154, 10.827, 0.158], [-0.302, 0.157, 10.75]], "positions_angstrom": {"Ga1": [3.92, 10.62, 8.98], "Ga2": [4.67, 2.75, 1.48], "Ga3": [8.18, 0.43, 5.32], "Ga4": [5.01, 9.77, 6.33], "Ga5": [0.41, 10.18, 9.8], "Ga6": [4.98, 7.7, 8.51], "Ga7": [7.88, 6.59, 10.1], "Ga8": [2.89, 10.76, 1.01], "Ga9": [5.82, 5.01, 3.67], "Ga10": [0.45, 5.38, 10.34], "Ga11": [8.26, 3.6, 6.56], "Ga12": [8.92, 6.56, 2.73], "Ga13": [6.26, 7.88, 3.9], "Ga14": [7.44, 6.81, 6.64], "Ga15": [8.37, 9.06, 1.46], "In16": [-0.2, 1.94, 5.29], "In17": [5.55, 2.37, 5.08], "In18": [5.66, 10.84, 2.97], "In19": [5.35, 5.43, 0.11], "In20": [1.69, 7.91, 7.05], "In21": [1.86, 0.28, 6.72], "In22": [2.35, 1.67, 3.27], "In23": [3.07, 6.03, 2.58], "In24": [0.12, 4.09, 2.6], "In25": [2.75, 7.51, -0.29], "In26": [2.45, 4.02, 5.53], "In27": [0.57, 8.9, 2.4], "In28": [7.82, 9.44, 8.82], "In29": [8.68, 3.73, 10.2], "In30": [10.15, 1.23, 0.97], "O31": [10.08, 5.34, 3.38], "O32": [4.79, 6.64, 4.02], "O33": [7.09, 9.92, 10.76], "O34": [3.82, 6.34, 9.24], "O35": [3.52, 3.52, 7.54], "O36": [9.29, 3.31, 8.1], "O37": [1.39, 9.42, 11.23], "O38": [9.79, 8.13, 3.26], "O39": [4.58, 4.26, 5.17], "O40": [9.6, 5.67, 9.81], "O41": [1.33, 4.12, 9.21], "O42": [6.87, 3.57, 4.03], "O43": [8.33, 0.29, 7.45], "O44": [0.33, 1.56, 7.42], "O45": [2.93, 1.9, 1.26], "O46": [1.66, 6.07, 0.93], "O47": [4.3, 7.04, 1.15], "O48": [4.81, 9.42, 4.46], "O49": [6.53, 3.07, 7.01], "O50": [3.78, 11.0, 7.17], "O51": [2.11, 4.25, 3.4], "O52": [8.77, 2.26, 5.42], "O53": [2.21, -0.34, 2.62], "O54": [9.93, 10.03, 1.48], "O55": [2.04, 1.89, 5.3], "O56": [8.43, 5.36, 6.09], "O57": [6.29, 0.52, 5.81], "O58": [7.02, 4.96, 10.36], "O59": [2.82, 0.84, 9.75], "O60": [5.72, 6.28, 7.21], "O61": [6.14, 7.41, 10.08], "O62": [4.22, 3.69, 10.53], "O63": [6.76, 8.94, 2.45], "O64": [2.45, 5.96, 6.43], "O65": [1.06, 6.87, 9.0], "O66": [7.18, 8.17, 5.47], "O67": [4.83, 4.52, 2.15], "O68": [5.95, 9.24, 7.88], "O69": [6.26, 1.79, 1.43], "O70": [7.18, 6.3, 3.23], "O71": [4.48, 1.68, 3.42], "O72": [1.47, 9.47, 5.53], "O73": [0.13, 1.08, 10.25], "O74": [8.47, 7.42, 11.72], "O75": [7.66, 0.65, 3.5], "O76": [-0.36, 7.47, 6.56], "O77": [9.75, 10.63, 5.23], "O78": [3.97, 8.96, 9.68], "O79": [1.44, 9.65, 8.36], "O80": [11.18, 1.84, 2.84], "O81": [5.44, 1.08, 9.13], "O82": [4.58, 10.18, 1.33], "O83": [0.31, 4.06, 5.92], "O84": [2.0, 7.68, 3.3], "O85": [8.15, 7.33, 8.29], "O86": [9.11, 3.06, 1.6], "O87": [3.84, 8.24, 6.88], "O88": [8.72, 1.49, -0.64], "O89": [0.32, 3.55, 0.58], "Zn90": [0.23, 3.51, 7.78], "Zn91": [1.79, 2.4, -0.31], "Zn92": [9.68, 1.3, 8.42], "Zn93": [5.19, 4.44, 7.19], "Zn94": [7.72, 2.47, 2.73], "Zn95": [6.65, 0.99, 10.67], "Zn96": [2.66, 5.19, 8.29], "Zn97": [6.65, 1.21, 7.69], "Zn98": [10.31, 8.85, 5.02], "Zn99": [5.57, 8.6, 0.63], "Zn100": [10.29, 5.62, 5.32], "Zn101": [4.0, 2.49, 9.1], "Zn102": [2.89, 9.17, 4.14], "Zn103": [4.2, 6.64, 5.83], "Zn104": [10.15, 7.34, 8.29]}}, "gap_in_hse06_ev": 2.77, "gap_in_r2scan_ev": 1.57, "levels": [{"charges": "+2/+1", "above_valence_edge_in_hse06_ev": null, "below_conduction_edge_in_hse06_ev": null, "notes_on_hse06": ["Here there is no value, as a carrier is spread over the cell at charge +1."]}, {"charges": "+1/0", "above_valence_edge_in_hse06_ev": null, "below_conduction_edge_in_hse06_ev": null, "notes_on_hse06": ["Here there is no value, as a carrier is spread over the cell at charge +1."]}, {"charges": "0/−1", "above_valence_edge_in_hse06_ev": null, "below_conduction_edge_in_hse06_ev": null, "notes_on_hse06": ["Here there is no value, as a carrier is spread over the cell at charge −1."]}, {"charges": "−1/−2", "above_valence_edge_in_hse06_ev": null, "below_conduction_edge_in_hse06_ev": null, "notes_on_hse06": ["Here there is no value, as a carrier is spread over the cell at charge −1 and −2."]}, {"charges": "+2/0", "above_valence_edge_in_hse06_ev": 2.78, "below_conduction_edge_in_hse06_ev": -0.01, "above_valence_edge_in_r2scan_ev": 1.79, "notes_on_hse06": ["Here it lies above the conduction edge, so charge 0 is at best metastable."]}], "vertical_levels": [{"from_charge": "0", "to_charge": "+1", "above_valence_edge_in_hse06_ev": 0.92, "below_conduction_edge_in_hse06_ev": 1.85}], "neutral_formation_energy_as_first_relaxed_in_hse06_ev": 3.68, "neutral_formation_energy_as_first_relaxed_in_r2scan_ev": 3.82, "states_in_hse06": [{"charge": "+2", "unpaired_electrons": 0, "lowest_of_the_charges_tried_at_fermi_levels": "throughout the gap", "formation_energy_in_hse06_ev": -1.87, "formation_energy_in_r2scan_ev": 0.25, "correction_included_in_hse06_ev": 0.36, "unpaired_electrons_tried_in_either_method": [0], "starts": {"HSE06": 1, "r²SCAN": 8}, "largest_force_ev_per_angstrom": 0.01, "relaxed_positions_of_atoms_that_moved_over_0.15_angstrom": {"Ga1": [4.12, 10.55, 8.91], "Ga5": [0.99, 10.61, 9.73], "In28": [7.55, 9.44, 8.92], "O43": [8.37, 0.17, 7.63], "O56": [8.49, 5.41, 6.28], "O59": [2.85, 0.68, 9.68], "O66": [7.03, 8.23, 5.56], "O68": [5.75, 9.36, 7.95], "O79": [1.04, 9.64, 8.23], "O85": [8.27, 7.56, 8.33], "Zn91": [1.78, 2.57, -0.16], "Zn104": [10.1, 6.9, 8.05]}}, {"charge": "+1", "unpaired_electrons": 1, "carriers": "some spread over the cell", "atoms_with_most_spin": [{"atom": "In28", "spin": 0.05, "from_where_the_vacancy_was_made_angstrom": 2.3, "bonds": "O at 2.05, O at 2.06, O at 2.06, O at 2.10 Å"}], "unpaired_electrons_tried_in_either_method": [1], "starts": {"HSE06": 3, "r²SCAN": 21}, "largest_force_ev_per_angstrom": 0.042, "relaxed_positions_of_atoms_that_moved_over_0.15_angstrom": {"Ga1": [4.12, 10.55, 8.91], "Ga5": [0.98, 10.61, 9.73], "In28": [7.59, 9.46, 8.9], "O43": [8.36, 0.2, 7.56], "O56": [8.49, 5.42, 6.26], "O59": [2.83, 0.68, 9.68], "O66": [7.02, 8.24, 5.56], "O68": [5.77, 9.37, 7.97], "O79": [1.03, 9.64, 8.23], "O85": [8.26, 7.55, 8.32], "Zn91": [1.77, 2.57, -0.16], "Zn104": [10.11, 6.91, 8.05]}}, {"charge": "0", "unpaired_electrons": 0, "carriers": "on or beside the defect", "formation_energy_in_hse06_ev": 3.68, "formation_energy_in_r2scan_ev": 3.82, "shortest_new_or_shortened_unbridged_contacts_between_the_films_cations": ["Ga5–In28 at 3.00 Å"], "unpaired_electrons_tried_in_either_method": [0, 2], "starts": {"HSE06": 1, "r²SCAN": 29}, "largest_force_ev_per_angstrom": 0.022, "relaxed_positions_of_atoms_that_moved_over_0.15_angstrom": {"Ga5": [-0.01, 9.99, 9.79], "In28": [8.03, 9.5, 8.84], "O37": [1.24, 9.38, 11.18], "O79": [1.16, 9.59, 8.36], "Zn104": [10.12, 6.88, 8.1]}}, {"charge": "−1", "unpaired_electrons": 1, "carriers": "some spread over the cell", "shortest_new_or_shortened_unbridged_contacts_between_the_films_cations": ["Ga5–In28 at 2.96 Å"], "atoms_with_most_spin": [{"atom": "In24", "spin": 0.02, "from_where_the_vacancy_was_made_angstrom": 6.4, "bonds": "O at 2.02, O at 2.10, O at 2.14, O at 2.14, O at 2.26 Å"}], "unpaired_electrons_tried_in_either_method": [1], "starts": {"HSE06": 3, "r²SCAN": 18}, "largest_force_ev_per_angstrom": 0.02, "relaxed_positions_of_atoms_that_moved_over_0.15_angstrom": {"Ga5": [-0.01, 9.99, 9.79], "In28": [8.05, 9.5, 8.85], "O37": [1.25, 9.38, 11.17], "O79": [1.18, 9.6, 8.37], "Zn104": [10.12, 6.86, 8.1]}}, {"charge": "−2", "unpaired_electrons": 0, "carriers": "some spread over the cell", "shortest_new_or_shortened_unbridged_contacts_between_the_films_cations": ["Ga5–In28 at 2.94 Å"], "unpaired_electrons_tried_in_either_method": [0], "starts": {"HSE06": 1, "r²SCAN": 18}, "largest_force_ev_per_angstrom": 0.026, "relaxed_positions_of_atoms_that_moved_over_0.15_angstrom": {"Ga5": [0.0, 10.0, 9.8], "In28": [8.1, 9.51, 8.88], "O38": [9.63, 8.12, 3.17], "O66": [7.51, 8.12, 5.36], "O68": [6.12, 9.19, 7.84], "O72": [1.66, 9.56, 5.56], "O79": [1.19, 9.61, 8.37], "Zn98": [9.58, 8.68, 5.05], "Zn104": [10.13, 6.83, 8.09]}}]}